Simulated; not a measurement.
{"material": "amorphous Si₆₁Al₃₉ oxynitride with 31% N", "family": "silicate glasses and oxynitrides", "design": {"base": "Si", "second": "Al", "second_percent": 39, "third": null, "third_percent": 0, "fourth": null, "fourth_percent": 0, "nitrogen": 31}, "nominal_atomic_percent": {"Al": 15.22, "N": 18.9, "O": 42.08, "Si": 23.8}, "method": "One cell of this glass, which learned potentials quenched from the melt and DFT then relaxed. One cell's values scatter about the glass's. Springs kept the hot anions from pairing. So fast a quench leaves more disorder than a real glass has, and the composition may really crystallise or unmix. VASP then calculated the cells in r²SCAN+rVV10 at one k-point, without spin. A cell counts as relaxed if no force is over 0.15 eV/Å. A learned potential proposes how the ions follow a strain or a field, and directions in which it slides are pinned. That can leave one cell's modulus a fifth too high. The moduli are Voigt's averages, an upper bound. Neighbours are counted within 1.32 times the cation's usual distance to its three nearest anions, and their means are over the cations. The mean bond length averages each kind of bond's median. The formation energy is from the elements' crystals and molecules, whose runs had their own cutoff and k-meshes, with no correction. The electrons' responses are plain r²SCAN's. The spectrum is of independent electrons on a finer mesh, with the empty bands raised by HSE06's shift. Tauc's line is fitted where α is 30,000 to 200,000 per cm, and no gap is given where it ends well below the cells' lowest transitions. The index is at 633 nm, from ε∞ in a finite field, with that spectrum's dispersion.", "check_against_measurements": {"summary": "Against measurements on dense films and bulk glasses of oxides and oxynitrides, this method's mean error, and its root-mean-square error in a change, were: density 1% low and 5% (45 cases); Young's modulus 18% low and 21% (29 cases); index 1% high and 3% (34 cases); dielectric constant κ 3% low and 37% (76 cases); Tauc gap 13% low and 23% (31 cases, and 1 with no value). Over amorphous materials of all sorts, they were 1% high and 2% for 50 bond lengths, and 1% high and 13% for 53 coordination numbers. No formation energy or thermal conductivity was compared.", "properties": {"density": {"bar": "met", "least_change_taken_as_resolved": "12%"}, "Young's modulus": {"bar": "missed, with an error in a change of 21% (23% among films), against a bar of 11% and 64% for predicting no change", "least_change_taken_as_resolved": "26%"}, "refractive index": {"bar": "missed, with an error in a change of 4.1% among films, against a bar of 3.5% and 19% for predicting no change", "least_change_taken_as_resolved": "7%"}, "dielectric constant κ": {"bar": "missed, with an error in a change of 37% (45% among films), against a bar of 15% and 90% for predicting no change", "least_change_taken_as_resolved": "57%"}, "Tauc gap": {"bar": "missed, with an error in a change of 23%, against a bar of 9% and 39% for predicting no change", "least_change_taken_as_resolved": "26%"}, "mean bond length": {"bar": "missed, with an error in a change of 2.7% among films, against a bar of 2% and 22% for predicting no change", "least_change_taken_as_resolved": "4%"}, "mean coordination number": {"bar": "missed, with an error in a change of 13% (15% among films), against a bar of 10% and 69% for predicting no change", "least_change_taken_as_resolved": "17%"}}}, "atoms_in_the_cell": {"Al": 15, "N": 19, "O": 42, "Si": 24}, "density_g_per_cm3": 2.728, "youngs_modulus_gpa": 131.366, "mean_coordination": 4.077, "mean_bond_length_angstrom": 1.729, "formation_energy_ev_per_atom": -2.337, "static_dielectric_constant": 6.422, "refractive_index": 1.708, "tauc_gap_ev": 5.184, "bulk_modulus_gpa": 92.617, "shear_modulus_gpa": 51.98, "electronic_dielectric_constant": 2.863, "hse06_gap_between_levels_at_gamma_ev": 4.217, "failures": [], "structure_from_the_learned_potential": {"cubic_cell_side_angstrom": 10.763, "positions_angstrom": {"Al": [[5.696, 5.59, 4.519], [7.092, 10.262, 9.319], [0.838, 6.425, 9.446], [4.578, 4.891, 1.569], [3.391, 1.778, 8.552], [3.528, 5.457, 6.007], [0.911, 7.084, 2.128], [0.214, 0.859, 7.121], [7.549, 0.866, 4.859], [3.67, 8.891, 2.428], [0.673, 3.88, 5.623], [4.86, 8.593, 5.406], [1.407, 1.607, 4.368], [4.451, 0.541, 3.731], [4.442, 4.812, 9.166]], "N": [[9.344, 7.319, 6.204], [4.698, 4.044, 5.056], [8.28, 8.905, 8.355], [0.681, 3.235, 3.757], [3.821, 8.231, 0.708], [6.33, 10.566, 7.748], [3.306, 4.055, 2.596], [0.039, 10.281, 9.936], [3.998, 5.837, 7.708], [5.416, 2.081, 3.102], [3.157, 1.711, 4.254], [10.333, 7.54, 8.864], [8.292, 5.635, 7.702], [9.668, 4.433, 5.339], [4.445, 1.841, 7.065], [10.606, 9.778, 6.986], [8.837, 1.82, 3.93], [3.167, 0.308, 9.993], [5.535, 10.55, 5.062]], "O": [[2.521, 7.363, 9.154], [1.354, 5.776, 3.089], [9.187, 3.688, 2.398], [1.205, 2.032, 10.385], [1.851, 8.544, 2.609], [3.797, 8.567, 6.896], [1.689, 0.956, 8.153], [8.376, 0.613, 10.046], [5.653, 5.943, 2.703], [3.841, 5.65, 0.059], [0.76, 4.701, 9.432], [7.615, 3.041, 8.836], [4.459, 6.735, 5.063], [3.361, 9.43, 4.235], [9.707, 1.629, 8.022], [1.425, 6.804, 0.429], [5.739, 9.929, 10.575], [8.908, 9.611, 1.345], [9.63, 9.077, 4.056], [6.469, 8.248, 6.216], [1.0, 8.269, 5.119], [6.152, 5.141, 9.487], [9.972, 1.169, 1.399], [8.216, 10.335, 5.847], [7.335, 5.655, 4.977], [5.241, 1.572, 0.351], [6.602, 1.958, 5.924], [6.42, 7.542, 0.72], [4.059, 10.593, 1.947], [10.047, 7.432, 1.978], [5.26, 8.434, 3.051], [5.093, 7.871, 9.122], [3.632, 3.313, 9.237], [5.879, 3.903, 1.105], [0.929, 4.052, 1.167], [9.682, 3.075, 10.314], [7.5, 1.794, 1.431], [1.926, 4.902, 6.016], [0.692, 2.068, 5.965], [6.159, 4.189, 7.14], [0.998, 10.708, 4.074], [7.712, 7.785, 2.958]], "Si": [[10.222, 8.676, 5.593], [1.721, 9.3, 4.121], [7.125, 4.556, 8.388], [1.498, 0.568, 9.757], [5.521, 0.647, 6.544], [5.289, 8.313, 10.636], [9.105, 8.516, 2.622], [0.503, 3.496, 10.496], [3.924, 7.452, 8.017], [5.991, 2.39, 1.56], [4.379, 0.244, 0.368], [8.642, 5.698, 5.904], [4.071, 3.007, 3.721], [2.965, 7.043, 10.725], [7.316, 9.438, 6.861], [6.295, 7.43, 2.348], [9.65, 3.406, 3.968], [8.851, 2.078, 2.224], [9.585, 10.735, 0.387], [10.176, 9.236, 8.556], [8.881, 2.177, 9.244], [5.395, 3.071, 6.314], [1.588, 4.247, 2.646], [8.943, 7.205, 7.908]]}}, "structure_relaxed_by_dft": {"cubic_cell_side_angstrom": 10.708, "positions_angstrom": {"Al": [[5.655, 5.567, 4.49], [7.068, 10.201, 9.271], [0.856, 6.38, 9.378], [4.56, 4.863, 1.532], [3.364, 1.762, 8.507], [3.493, 5.449, 5.966], [0.901, 7.05, 2.104], [0.207, 0.856, 7.084], [7.505, 0.836, 4.838], [3.646, 8.855, 2.419], [0.659, 3.862, 5.604], [4.836, 8.562, 5.353], [1.399, 1.604, 4.354], [4.438, 0.53, 3.708], [4.405, 4.788, 9.1]], "N": [[9.284, 7.283, 6.184], [4.661, 4.031, 5.027], [8.236, 8.852, 8.332], [0.678, 3.229, 3.737], [3.811, 8.2, 0.705], [6.294, 10.504, 7.712], [3.294, 4.017, 2.551], [0.043, 10.217, 9.902], [3.981, 5.825, 7.655], [5.405, 2.071, 3.082], [3.148, 1.695, 4.23], [10.285, 7.487, 8.832], [8.243, 5.594, 7.675], [9.608, 4.409, 5.316], [4.406, 1.827, 7.019], [10.572, 9.726, 6.962], [8.777, 1.802, 3.913], [3.164, 0.283, 9.921], [5.537, 10.493, 5.027]], "O": [[2.511, 7.351, 9.092], [1.381, 5.768, 3.084], [9.122, 3.676, 2.379], [1.213, 2.012, 10.377], [1.829, 8.515, 2.589], [3.768, 8.564, 6.844], [1.67, 0.974, 8.121], [8.34, 0.605, 9.995], [5.607, 5.91, 2.68], [3.817, 5.622, 0.044], [0.784, 4.658, 9.347], [7.541, 3.011, 8.824], [4.411, 6.717, 5.009], [3.348, 9.391, 4.217], [9.638, 1.618, 7.975], [1.416, 6.773, 0.415], [5.734, 9.885, 10.54], [8.832, 9.563, 1.351], [9.607, 9.023, 4.024], [6.425, 8.179, 6.181], [1.004, 8.205, 5.109], [6.101, 5.134, 9.459], [9.945, 1.157, 1.406], [8.196, 10.25, 5.815], [7.288, 5.616, 4.947], [5.216, 1.581, 0.326], [6.573, 1.948, 5.898], [6.415, 7.503, 0.712], [4.04, 10.55, 1.937], [9.976, 7.364, 1.941], [5.241, 8.404, 3.035], [5.079, 7.854, 9.063], [3.595, 3.294, 9.207], [5.886, 3.898, 1.098], [0.912, 4.072, 1.156], [9.637, 3.061, 10.264], [7.473, 1.757, 1.397], [1.896, 4.902, 5.986], [0.685, 2.069, 5.941], [6.11, 4.164, 7.124], [0.98, 10.656, 4.075], [7.673, 7.726, 2.979]], "Si": [[10.168, 8.638, 5.578], [1.707, 9.248, 4.113], [7.076, 4.531, 8.371], [1.495, 0.557, 9.722], [5.487, 0.638, 6.512], [5.277, 8.271, 10.58], [9.056, 8.457, 2.608], [0.513, 3.48, 10.438], [3.904, 7.438, 7.958], [5.977, 2.381, 1.539], [4.363, 0.249, 0.359], [8.591, 5.67, 5.878], [4.054, 2.989, 3.692], [2.953, 7.019, 10.662], [7.276, 9.368, 6.829], [6.269, 7.385, 2.337], [9.59, 3.391, 3.948], [8.805, 2.056, 2.214], [9.541, 10.673, 0.397], [10.14, 9.177, 8.525], [8.824, 2.162, 9.206], [5.359, 3.057, 6.278], [1.585, 4.234, 2.63], [8.891, 7.158, 7.889]]}}, "run_times": ["melt and quench on the learned potential PET-MAD-S 1.6 (with VASP's single points, to correct its pressure), 6 runs (97 to 100 atoms): 4,399 to 7,328 s each on 4 vCPUs (AMD EPYC).", "r²SCAN+rVV10 relaxation in VASP, 6 runs (97 to 100 atoms): 188 to 304 s each on 16 vCPUs (AMD EPYC, Intel Xeon).", "r²SCAN response to a field in VASP, 4 runs (100 atoms): 439 to 1,167 s each on 16 vCPUs (AMD EPYC, Intel Xeon).", "r²SCAN+rVV10 force constants in VASP, 4 runs (100 atoms): 307 to 360 s each on 16 vCPUs (AMD EPYC, Intel Xeon).", "r²SCAN+rVV10 elastic constants in VASP, 6 runs (97 to 100 atoms): 430 to 1,053 s each on 16 vCPUs (AMD EPYC, Intel Xeon).", "HSE06 levels in VASP, 4 runs (100 atoms): 121 to 145 s each on 16 vCPUs (AMD EPYC).", "r²SCAN optical spectrum in VASP, 4 runs (100 atoms): 274 to 569 s each on 16 vCPUs (AMD EPYC, Intel Xeon)."]}